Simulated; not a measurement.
{"formula": "C20H18Fe3N4O18", "space_group": "P-1", "property": "relaxed structure and formation energy", "method": {"name": "r²SCAN+rVV10", "program": "dft", "known_error": "On molecular and organic crystals with hydrogen in our tests, none with a Hubbard U, it put 14 formation energies 0.1 eV per atom below their measured enthalpies, and made volumes 5% too small, on average. Its competing phases and elements may have used any of our builds. Put on one zero, their energies agreed within 0.13 meV per atom in nine of ten, but about one magnetic run in fifty ended in another state."}, "notes": ["The hull is built from a list of measured and predicted phases of these elements, in the same method. Most of those were relaxed by a learned potential and then loosely by DFT, which in a few left the potential's cell as it was.", "In our tests the cohesive energies of 22 transition metals missed by 0.4 eV per atom on average, and a compound carries its elements' errors in proportion.", "The formation energy leaves out zero-point energy, which matters with so much hydrogen, and in our tests those of compounds rich in N–H bonds lay 0.06 to 0.19 eV per atom below their measured enthalpies.", "An organic compound can lie far above the hull and still keep, since its bonds change only over high barriers.", "The groups are judged by their atoms' distances, and leave out bonds to metals.", "A label such as N1 counts that element's sites, in the structure's order.", "The formation energy is relative to N₂ molecules, H₂ molecules, ferromagnetic bcc Fe, graphite and O₂ molecules.", "Our list of phases has no other structure of this formula, so none was compared.", "Its gap is called direct or indirect in the zone of the magnetic cell, which is twice as large as the crystal's primitive cell and folds its bands.", "Without a U, the gap in r²SCAN+rVV10 of a compound with moments on an open d shell can be several times too narrow.", "r²SCAN+rVV10 can choose the wrong magnetic order, or give one to a crystal that really has none."], "values": {"formation_energy_eV_per_atom": -0.682, "energy_above_hull_meV_per_atom": 166, "cohesive_energy_eV_per_atom": 5.15, "band_gap_eV": 0.49, "gap_is_direct": true, "least_direct_gap_eV": 0.49, "density_g_per_cm3": 2.29, "volume_Å3_per_atom": 8.85, "magnetic_order": "antiferromagnetic", "kind_of_order_is_decided_in_this_method": true, "net_moment_μB_per_formula_unit": 0.0, "covalent_groups_of_non_metals_per_formula_unit": {"C10H3N2O6": 2, "H2O": 6}, "dimensions_of_bonding": 3, "is_polar": false, "nearest_neighbours_Å": {"H–O": 0.98, "N–H": 1.02, "H–C": 1.08, "C–O": 1.25, "N–C": 1.33, "C–C": 1.38, "Fe–O": 1.99}, "neighbours": {"N1": "1 C at 1.33 Å, 1 N at 1.36 Å (C–N–N 118°) and 1 Fe at 2.18 Å", "N2": "1 H at 1.02 Å, 1 C at 1.35 Å and 1 N at 1.36 Å (C–N–N 127°)", "H1 and H5": "1 O at 1.00 to 1.01 Å, facing 1 O at 1.60 to 1.62 Å (O–H···O 173 to 174°)", "H2 and H7": "1 C at 1.08 Å", "H3, H4, H6 and H9": "1 O at 0.98 to 0.99 Å, facing 1 O at 1.76 to 1.85 Å (O–H···O 163 to 178°)", "H8": "1 N at 1.02 Å, facing 1 O at 2.23 Å (N–H···O 138°)", "Fe1": "6 O (2 at 1.99, 2 at 2.08 and 2 at 2.23 Å) [FeO₆ octahedron, uneven bonds, angles 86 to 94°]", "Fe2": "5 O at 1.99 to 2.22 Å and 1 N at 2.18 Å", "C1 and C7": "2 O at 1.25 to 1.27 Å (121 to 125° apart) and 1 C at 1.48 to 1.50 Å", "C2 and C9": "1 H at 1.08 Å and 2 C at 1.38 to 1.40 Å (C–C–C 120 to 121°)", "C3, C5, C6 and C8": "3 C at 1.38 to 1.50 Å", "C4 and C10": "1 O at 1.27 to 1.29 Å, 1 N at 1.33 to 1.35 Å and 1 C at 1.43 to 1.44 Å", "O1, O3, O4, O6 and O9": "1 C at 1.25 to 1.29 Å and 1 Fe at 1.99 to 2.13 Å (C–O–Fe 94 to 154°)", "O2": "2 H at 0.99 and 1.01 Å (107° apart) and 2 Fe at 2.22 and 2.23 Å (Fe–O–Fe 113°)", "O5": "2 H at 0.98 Å (106° apart)", "O7": "2 H at 0.98 and 1.00 Å (105° apart) and 1 Fe at 2.08 Å", "O8": "1 C at 1.27 Å"}, "shortest_distances_of_other_pairs_Å": {"Fe–Fe": 3.72}, "lowest_mixture_of_other_formulas": [{"formula": "NH4HCO3", "space_group": "Pccn", "share_of_atoms": 0.556, "formation_energy_eV_per_atom": -0.965, "structure_is_from": "the Materials Project"}, {"formula": "C", "share_of_atoms": 0.234}, {"formula": "Fe2O3", "space_group": "R-3c", "share_of_atoms": 0.119, "formation_energy_eV_per_atom": -1.735, "structure_is_from": "the Materials Project"}, {"formula": "CO2", "space_group": "Pa-3", "share_of_atoms": 0.059, "formation_energy_eV_per_atom": -1.384, "structure_is_from": "the Materials Project"}, {"formula": "C3H3O3N3", "space_group": "C2/c", "share_of_atoms": 0.032, "formation_energy_eV_per_atom": -0.711, "structure_is_from": "the Materials Project"}], "energy_above_that_mixture_meV_per_atom": 166}, "structure": {"cell": {"a": 6.336, "b": 9.374, "c": 10.092, "alpha": 107.42, "beta": 90.23, "gamma": 102.05}, "sites": [["N", "2i", 0.271, 0.5083, 0.7695], ["N", "2i", 0.3314, 0.6629, 0.7953], ["H", "2i", -0.0056, 0.0128, 0.7289], ["H", "2i", 0.1568, 0.2709, 0.362], ["H", "2i", 0.1905, 0.1186, 0.4743], ["H", "2i", 0.2317, 0.0018, 0.7778], ["H", "2i", 0.2375, 0.8532, 0.0818], ["H", "2i", 0.3371, 0.0626, 0.3531], ["H", "2i", 0.3603, 0.8361, 0.4728], ["H", "2i", 0.3597, 0.7253, 0.8977], ["H", "2i", 0.4024, 1.0112, 0.1063], ["Fe", "1a", 0, 0, 0], ["Fe", "2i", 0.2053, 0.304, 0.8364], ["C", "2i", 0.1905, 0.3559, 0.1353], ["C", "2i", 0.2033, 0.3942, 0.3874], ["C", "2i", 0.2236, 0.4594, 0.2808], ["C", "2i", 0.2316, 0.4203, 0.6378], ["C", "2i", 0.2457, 0.4855, 0.5256], ["C", "2i", 0.2821, 0.6204, 0.3116], ["C", "2i", 0.3036, 0.6964, 0.1994], ["C", "2i", 0.3059, 0.6463, 0.5567], ["C", "2i", 0.3206, 0.7124, 0.4486], ["C", "2i", 0.3552, 0.7392, 0.7003], ["O", "2i", 0.1154, 0.2155, 0.117], ["O", "2i", 0.1122, 0.0544, 0.8076], ["O", "2i", 0.1353, 0.7207, 0.1499], ["O", "2i", 0.1805, 0.2753, 0.622], ["O", "2i", 0.1975, 0.0339, 0.3899], ["O", "2i", 0.2448, 0.4149, 0.0396], ["O", "2i", 0.2848, 0.9387, 0.0414], ["O", "2i", 0.4217, 0.8841, 0.7386], ["O", "2i", 0.4879, 0.7449, 0.1646]], "relaxed_in": "r²SCAN+rVV10", "before_relaxation": {"source": "a measured one from the Crystallography Open Database", "space_group": "P-1", "cell": {"a": 6.443, "b": 9.552, "c": 10.224, "alpha": 107.45, "beta": 91.15, "gamma": 101.7}, "sites": [["N", "2i", 0.2674, 0.5149, 0.7696], ["N", "2i", 0.3298, 0.6713, 0.7911], ["H", "2i", 0.0281, 0.0422, 0.7394], ["H", "2i", 0.1655, 0.2927, 0.3756], ["H", "2i", 0.1719, 0.1013, 0.4696], ["H", "2i", 0.247, 0.0589, 0.8141], ["H", "2i", 0.2514, 0.8624, 0.076], ["H", "2i", 0.3216, 0.0424, 0.3812], ["H", "2i", 0.3504, 0.8074, 0.4604], ["H", "2i", 0.3554, 0.7276, 0.8754], ["H", "2i", 0.4146, 0.9338, 0.0591], ["Fe", "1a", 0, 0, 0], ["Fe", "2i", 0.2009, 0.3042, 0.8363], ["C", "2i", 0.1859, 0.3474, 0.1394], ["C", "2i", 0.2065, 0.3961, 0.3926], ["C", "2i", 0.2252, 0.4546, 0.2819], ["C", "2i", 0.232, 0.4272, 0.6426], ["C", "2i", 0.248, 0.4892, 0.5248], ["C", "2i", 0.2815, 0.6115, 0.308], ["C", "2i", 0.3009, 0.687, 0.1913], ["C", "2i", 0.3064, 0.6454, 0.5541], ["C", "2i", 0.3177, 0.7037, 0.4427], ["C", "2i", 0.3538, 0.742, 0.6954], ["O", "2i", 0.1139, 0.211, 0.1266], ["O", "2i", 0.1153, 0.0593, 0.809], ["O", "2i", 0.1363, 0.7141, 0.1545], ["O", "2i", 0.1816, 0.2865, 0.6246], ["O", "2i", 0.1918, 0.0338, 0.398], ["O", "2i", 0.2312, 0.4017, 0.0421], ["O", "2i", 0.2856, 0.9363, 0.0442], ["O", "2i", 0.4144, 0.8829, 0.7279], ["O", "2i", 0.4807, 0.7246, 0.1604]]}}, "measured": ["Measured at an unlisted temperature: a = 6.443 Å, b = 9.552 Å, c = 10.224 Å, α = 107.45°, β = 91.15° and γ = 101.70° (Yu et al., CrystEngComm, 2012; COD 7215031). The relaxed volume is 4.7% smaller. In the measured cell, the relaxed fractional coordinates put every atom but H within 0.19 Å of its measured place, and every H within 0.78 Å. A measured place of H is often rough, above all where it was found with X-rays, which hardly see H and put it too near the atom that it is bonded to. One C atom's 2 nearest O in the measured crystal lie at a mean of 1.22 Å, and in the relaxed one the same atoms lie at a mean of 1.26 Å. Either the calculation or the measurement may be at fault, since published coordinates are often much less sure than the cell."], "notes_on_the_results": {"notes": ["DFT reaches this structure both by itself and after a learned potential has taken the relaxation's first steps. No distortion of lower symmetry was looked for, except any that an order of spins or orbitals brings, so the crystal may be unstable against one.", "Through its 6 O, Fe1 shares corners with 2 Fe (Fe–O–Fe 113°). Through its 1 N and 5 O, Fe2 shares a corner with 1 Fe (Fe–O–Fe 113°). That count leaves out C."]}, "run_times": {"relaxation_and_ground_state": ["The learned potential PET-OMat, first guess at the structure, which DFT may not use (63 atoms): 35 s on 4 vCPUs (AMD EPYC).", "r²SCAN+rVV10 single point, 28 runs: from 16 s (63 atoms, 45 k-points, light settings) to 96 s (63 atoms, 96 k-points, spin-polarised) on 16 vCPUs (AMD EPYC), summing to 21 min.", "r²SCAN+rVV10 relaxation, 8 runs (spin-polarised): from 75 s (63 atoms, 72 k-points, 2 steps) to 5.4 min (126 atoms, 48 k-points, 7 steps) on 16 vCPUs (AMD EPYC), summing to 20 min.", "r²SCAN+rVV10 single point with band energies, 3 runs (126 atoms, 48 k-points, spin-polarised): from 2.5 min (bands at 15 k-points) to 4.9 min (bands at 88 k-points) on 16 vCPUs (AMD EPYC), summing to 10 min.", "Together these used 14 vCPU-hours."]}}